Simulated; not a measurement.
{"formula": "Pa3Pd2Si4", "space_group": "C2/m", "property": "electric field gradients and quadrupole couplings", "method": {"name": "r²SCAN", "program": "our DFT code", "known_error": "In our tests on 74 crystals, 83 quadrupole couplings of various elements lay typically 10% from the measured ones, and within 25% four times in five, though small ones can be far off."}, "notes": ["The gradients are for atoms at rest. Vzz is the tensor's principal value of largest size. A coupling is the size of eQVzz/h, for the isotope's tabulated quadrupole moment Q (Stone, IAEA, INDC(NDS)-0833, 2021). A site's number counts its element's sites in the structure's order.", "Spin–orbit coupling is left out, which can move the gradients at and beside Pa. In our tests it moved some heavy elements' by next to nothing, and Bi's in Bi₂Se₃ by over half.", "The gradient at Pd is what is left of large parts that cancel. In our repeats of gradients over 0.3 × 10²¹ V/m² that passed our other checks, our DFT code's and VASP's sizes differed by over a quarter at 3 of 36 sites of Pd and 12 of 55 of Pt.", "The remaining notes are on the crystal's structure and ground state.", "Few compounds of Pa have been made, so a missing competing phase is likelier than usual.", "DFT can miss strong correlation in the 5f bands of protactinium, so the real states at the Fermi level may be quite different."], "caution": "Some of these results are doubtful; see the notes after them.", "structure": {"cell": {"a": 10.563, "b": 4.138, "c": 8.118, "beta": 103.05}, "sites": [["Pa", "2a", 0, 0, 0], ["Pa", "4i", 0.3362, 0, 0.3238], ["Pd", "4i", 0.3823, 0, 0.7148], ["Si", "4i", 0.0601, 0, 0.396], ["Si", "4i", 0.278, 0, 0.9478]], "relaxed_in": "r²SCAN", "starting_structure": "a calculated one from the Alexandria database"}, "values": {"sites": {"Pa1": {"Vzz_1e21_V_per_m2": null}, "Pa2": {"Vzz_1e21_V_per_m2": null}, "Pd": {"Vzz_1e21_V_per_m2": 5.93, "asymmetry": 0.31, "Vzz_axis": "at 88° to its shortest bond (to Si)", "isotope": "105Pd", "quadrupole_coupling_size_MHz": 94.6, "highest_NQR_line_MHz": 27.9}, "Si1": {"Vzz_1e21_V_per_m2": 1.56, "asymmetry": 0.75}, "Si2": {"Vzz_1e21_V_per_m2": 2.96, "asymmetry": 0.38}}}, "ground_state": {"method": "r²SCAN", "program": "our DFT code", "energy_above_hull_meV_per_atom": 0, "magnetic_order": "none"}, "notes_on_the_results": {"notes": ["In 10²¹ V/m², Vzz comes out as −12.6 (asymmetry 0.42) at Pa1 and −7.06 (asymmetry 0.92) at Pa2. That isn't given as a value, since the f shell may be partly filled, and this calculation can't be relied on for which of its orbitals are filled.", "By Löwdin's projections, Pd's d orbitals hold 9.11 electrons, and dxy + dx²−y² − (dxz + dyz)/2 − dz² is −0.08, with z along the axis of Vzz. These counts move charge from anions to cations, so they compare only between sites with like neighbours, and to about 0.03 electron. A positive imbalance makes Vzz more positive, but uneven p orbitals, which aren't counted, often outweigh it.", "At Si1 and Si2, a coarser mesh of k-points may change the gradient by up to a quarter, or by 0.04 × 10²¹ V/m² where it is small.", "Where the asymmetry is near 1, Vzz's sign and axis say little."]}, "run_times": {"this_property": ["Our DFT code, r²SCAN single point with electric field gradients, 2 runs (9 atoms): 67 s (1,296 k-points) and 3.3 min (2,400 k-points) on 16 vCPUs (Intel Xeon).", "Our DFT code, r²SCAN single point (9 atoms, 576 k-points): 32 s on 16 vCPUs (Intel Xeon).", "Together these used 79 vCPU-minutes."]}}